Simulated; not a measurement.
{"formula": "Mo2NiB2", "space_group": "Immm", "property": "electron–phonon coupling and superconductivity", "method": {"name": "Harmonic phonons and their coupling to the electrons by linear response in r²SCAN, without spin–orbit coupling, and then the isotropic Eliashberg equations, with an assumed μ* of 0.13, the conventional value (arXiv:cond-mat/9604124), which we take at the phonons' root mean square energy", "program": "dft", "known_error": "In our tests on 39 superconductors it gave 0.3 to 5.5 times the measured transition temperature, and typically 1.3 times, on 20 its λ was typically 1.5 times the value inferred from experiment, and a few metals that hardly superconduct, or don't, got transitions of up to 12 K."}, "notes": ["The mesh of phonons stands for a supercell 11 Å wide. The electrons' smearing of 0.4 eV, with which the phonons were calculated, can hide a weak charge-density wave. For the sums over the Fermi surface, the phonons and their coupling were interpolated onto a much denser mesh.", "A transition temperature of zero means that none was found down to 0.1 K."], "caution": "Some of these results are doubtful; see the notes after them.", "structure": {"cell": {"a": 3.178, "b": 4.54, "c": 7.079}, "sites": [["Mo", "4i", 0, 0, 0.3004], ["Ni", "2b", 0, 0.5, 0.5], ["B", "4g", 0, 0.297, 0]], "relaxed_in": "r²SCAN", "starting_structure": "a measured one from the Crystallography Open Database"}, "values": {"electron_phonon_coupling_lambda": 0.25, "lambda_by_the_element_that_moves": {"Mo": 0.14, "Ni": 0.05, "B": 0.05}, "three_lowest_branches_share_of_lambda_percent": 31, "most_strongly_coupled_share_of_the_zone_that_gives_half_of_lambda_percent": 28, "superconducting_temperature_K": 0.0, "superconducting_temperature_at_other_mu_star_K": {"0.10": 0, "0.16": 0}, "superconducting_temperature_anisotropic_K": 0.0, "sommerfeld_coefficient_with_phonon_enhancement_mJ_per_K2_per_mol_of_formula_units": 4.8, "states_of_both_spins_at_fermi_level_per_eV_per_atom": 0.32, "plasma_energy_eV": 3.4, "root_mean_square_fermi_speed_1e6_m_per_s": 0.37, "coupling_weighted_logarithmic_mean_phonon_energy_meV": 30, "coupling_weighted_root_mean_square_phonon_energy_meV": 38, "lambda_times_mean_square_phonon_energy_meV2": 360, "phonon_energy_below_which_half_of_lambda_lies_meV": 27, "highest_phonon_energy_meV": 84}, "ground_state": {"method": "r²SCAN", "program": "dft", "energy_above_hull_meV_per_atom": 0, "magnetic_order": "none"}, "notes_on_the_results": {"notes": ["The density of states is averaged over much less than 0.1 eV, and a mean over that range differs from it.", "With an eighth of the points on the mesh for the Fermi surface, λ comes out within 1%. The full mesh's density of states is within 3% of the converged one. The phonons' own mesh wasn't refined."]}, "run_times": {"this_property": ["r²SCAN single point, 2 runs (5 atoms): 5 s (192 k-points) and 11 s (1,728 k-points) on 4 vCPUs (AMD EPYC).", "r²SCAN relaxation (5 atoms, 768 k-points, 5 steps): 11 s on 4 vCPUs (AMD EPYC).", "r²SCAN DFPT electron–phonon coupling with its ground state, Boltzmann resistivity and Eliashberg equations (5 atoms, 864 k-points, 32-point q-mesh, 16,384-point fine k- and q-mesh): 18 min on 60 vCPUs (Intel Xeon).", "Together these used 18 vCPU-hours."]}}